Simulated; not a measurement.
{"material": "amorphous As₇Ge₇S₄₃Te₄₃", "nominal_atomic_percent": {"As": 7.0, "Ge": 7.0, "S": 43.0, "Te": 43.0}, "how_its_cells_were_made": "A learned potential (a NEP) cooled 6 melts of about 100 atoms (starting temperature 1200 K) at 0.7 K/ps, under 0.3 GPa, and another, PET-MAD, annealed them. VASP, in r²SCAN+rVV10 without spin, then relaxed each glass's atoms and volume at 0 K. The melts were cooled under a load, which was chosen to bring six trial glasses near their measured densities. So fast a quench leaves more disorder than a real glass has, and the composition may really crystallise or unmix.", "cell": "Number 4 of 6. One cell's values scatter about the glass's.", "atoms_in_the_cell": {"As": 8, "Ge": 7, "S": 44, "Te": 44}, "structure": {"method": "A learned potential's quench, last relaxed in r²SCAN+rVV10 by our DFT code.", "cubic_cell_side_angstrom": 14.653, "positions_angstrom": {"As": [[11.13, 1.15, 4.53], [9.09, 2.09, 1.08], [10.96, 2.8, 12.94], [0.35, 12.86, 10.72], [2.57, 4.09, 2.89], [7.57, 6.74, 10.29], [12.2, 0.88, 8.67], [9.17, 6.48, 6.84]], "Ge": [[5.65, 7.67, 6.48], [14.09, 3.04, 3.75], [5.72, 3.33, 1.66], [3.18, 7.19, 9.22], [4.95, 6.33, 3.25], [13.24, 6.25, 5.01], [8.65, 9.17, 5.53]], "S": [[13.94, 12.13, 12.57], [12.6, 7.71, 3.53], [9.76, 6.45, 10.16], [3.77, 13.22, 10.72], [6.96, 1.46, 1.72], [9.95, 14.2, 3.37], [5.94, 4.34, 3.66], [14.52, 9.77, 6.37], [6.92, 5.95, 7.09], [1.1, 7.1, 8.44], [9.71, 10.89, 4.68], [3.04, 8.91, 14.27], [14.29, 10.56, 4.51], [1.12, 2.6, 5.15], [10.5, 0.45, 10.06], [4.61, 8.61, 8.23], [6.28, 4.77, 0.03], [2.92, 8.01, 11.25], [0.48, 3.92, 1.97], [3.15, 6.09, 1.96], [10.02, 0.01, 1.4], [12.19, 2.19, 14.64], [3.91, 5.08, 9.45], [9.19, 8.62, 7.65], [6.3, 7.73, 2.25], [0.82, 6.14, 5.05], [2.94, 10.69, 13.35], [7.15, 4.71, 11.21], [14.43, 4.84, 13.36], [0.78, 2.68, 9.78], [6.31, 12.45, 4.56], [3.59, 2.67, 1.4], [1.16, 10.76, 9.92], [6.45, 9.51, 5.52], [4.0, 6.92, 5.19], [12.38, 4.22, 4.55], [8.99, 1.69, 13.52], [13.13, 1.03, 3.36], [10.52, 10.87, 13.17], [1.7, 5.51, 13.39], [3.1, 10.53, 5.11], [9.19, 7.18, 4.67], [13.47, 12.73, 8.99], [12.46, 6.72, 7.08]], "Te": [[8.27, 10.59, 13.91], [4.49, 0.99, 4.78], [10.42, 13.02, 11.54], [1.81, 12.59, 5.55], [0.39, 0.38, 0.58], [1.82, 12.67, 1.61], [3.34, 10.44, 10.83], [0.08, 0.72, 6.37], [11.64, 6.03, 1.41], [9.15, 10.39, 2.32], [5.22, 3.03, 6.58], [3.98, 13.75, 6.74], [8.66, 2.7, 7.48], [14.05, 10.32, 0.75], [0.83, 7.74, 14.24], [1.88, 0.95, 8.42], [0.49, 8.85, 2.84], [11.66, 8.59, 0.36], [6.55, 11.51, 8.87], [11.49, 14.05, 6.45], [7.17, 8.86, 11.94], [3.2, 10.16, 2.74], [13.4, 5.31, 11.17], [11.71, 11.23, 9.73], [12.77, 14.27, 13.63], [11.24, 3.3, 8.2], [8.71, 12.65, 7.66], [4.85, 5.19, 11.69], [14.13, 1.31, 11.44], [6.95, 12.24, 2.28], [1.11, 5.03, 7.18], [10.2, 5.26, 13.74], [3.36, 2.32, 12.09], [7.68, 1.19, 9.67], [10.39, 8.58, 11.32], [13.15, 8.0, 10.95], [12.26, 9.14, 6.97], [7.39, 14.26, 5.8], [6.12, 13.08, 11.15], [1.93, 14.64, 12.9], [7.95, 6.15, 1.13], [4.11, 13.89, 0.09], [5.63, 1.26, 13.08], [5.02, 1.77, 8.99]]}}, "density": {"method": "The volume that VASP's r²SCAN+rVV10 gave after the learned potential's quench.", "known_error": "It was about 4% under the measured density in 32 chalcogenide glasses and films.", "g_per_cm3": 4.29}, "thermal_conductivity": {"method": "Calculated by the harmonic theory of Allen and Feldman, in r²SCAN+rVV10 without spin, by our plane-wave PAW DFT code. That relaxed the cell's atoms again at its volume, to 0.003 eV/Å, and found its force constants by perturbation theory, at 300 eV and Γ. They were interpolated to 4×4×4 wavevectors. The long-ranged forces of the Born charges are left out in this cell, where the filled and empty levels at that k-point, which may be a defect's, lie within 0.5 eV, and the levels there are smeared by 0.05 eV. A mode's diffusivity sums its couplings to the others by the heat flux, and we gave that sum's delta function a Gaussian's standard deviation of 0.4 meV, which is four spacings of the lower half of the modes. The modes have Bose–Einstein statistics, and the structure is frozen at every temperature. Anharmonicity, the long free paths of sound waves, any electrons' heat and a film's interfaces are left out.", "known_error": "It usually reads low, and it failed its check on changes. For about 35 chalcogenide glasses and films at room temperature, it gave a median of about 0.75 of the measured value, and 0.6 to 1.15 for eight in ten. Most bulk selenides read about 0.7, as did Ge₂Sb₂Te₅, the best-measured film, while one laboratory's films and two Te-rich glasses mostly read high. It followed the changes among bulk Ge–Ga–Se glasses, but among like tellurides it did worse than assuming none. Other temperatures are unchecked, and many such glasses soften or crystallise below 600 K.", "at_300_k_w_per_m_k": 0.143, "along_x_y_and_z_at_300_k_w_per_m_k": [0.165, 0.126, 0.137], "by_temperature_w_per_m_k": {"100 K": 0.13, "150 K": 0.137, "200 K": 0.14, "250 K": 0.142, "300 K": 0.143, "400 K": 0.144, "500 K": 0.144, "600 K": 0.145}}, "run_times": ["r²SCAN+rVV10 relaxation, perturbation theory and Allen–Feldman sums in our DFT code (103 atoms): 715 s on 16 vCPUs (AMD EPYC)."]}